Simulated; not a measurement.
{"formula": "KFeAlF6", "space_group": "C2/c", "property": "electric field gradients and quadrupole couplings", "method": {"name": "r²SCAN+U (U = 2.5 eV on Fe)", "program": "dft", "known_error": "In our tests on 74 crystals, none a known magnet or with a U, 83 quadrupole couplings lay typically 10% from the measured ones, but small ones can be far off, and in four salts with nearly degenerate d orbitals Fe's Mössbauer splittings were mostly 1.6 to 3 times too large."}, "notes": ["The gradients are for atoms at rest. Vzz is the tensor's principal value of largest size. A coupling is the size of eQVzz/h, for the isotope's tabulated quadrupole moment Q (Stone, IAEA, INDC(NDS)-0833, 2021). A site's number counts its element's sites in the structure's order.", "The gradients are those of the magnetic state, whose order, uneven filling of the orbitals or slight distortion can give a site a gradient or an asymmetry that the structure's symmetry forbids. Where it makes a site's atoms differ, the largest is given. An NQR line leaves out the hyperfine field of that order, which would split it.", "The remaining notes are on the crystal's structure and ground state.", "The crystal's structure is within 0.1 Å of space group P-31c.", "In our tests on five chlorides and bromides, the gap in r²SCAN with a U was up to 1.5 eV too narrow. We have tested no fluoride, whose gap may be several eV too narrow.", "r²SCAN+U can choose the wrong magnetic order, or give one to a crystal that really has none.", "With a U, an order of the d orbitals can distort a crystal far more than it really does."], "caution": "Some of these results are doubtful; see the notes after them.", "structure": {"cell": {"a": 5.246, "b": 9.124, "c": 11.172, "beta": 90.02}, "sites": [["K", "4a", 0, 0, 0], ["Fe", "4e", 0, 0.3337, 0.25], ["Al", "4e", 0, 0.6668, 0.25], ["F", "8f", 0.1223, 0.4821, 0.6583], ["F", "8f", 0.1563, 0.1989, 0.6568], ["F", "8f", 0.212, 0.1774, 0.1598]], "relaxed_in": "r²SCAN+U (U = 2.5 eV on Fe)", "starting_structure": "a calculated one from the Alexandria database"}, "values": {"sites": {"K": {"Vzz_1e21_V_per_m2": -1.6, "asymmetry": 0.15, "isotope": "39K", "quadrupole_coupling_size_MHz": 2.33, "highest_NQR_line_MHz": 1.17}, "Fe": {"Vzz_1e21_V_per_m2": 17.9, "asymmetry": 0.61}, "Al": {"Vzz_1e21_V_per_m2": 0.27, "asymmetry": 0.22, "Vzz_axis": "at 67° to its shortest bond (to F)", "isotope": "27Al", "quadrupole_coupling_size_MHz": 0.966, "highest_NQR_line_MHz": 0.287}, "F1": {"Vzz_1e21_V_per_m2": 5.49, "asymmetry": 0.95}, "F2": {"Vzz_1e21_V_per_m2": 5.42, "asymmetry": 0.93}, "F3": {"Vzz_1e21_V_per_m2": 5.41, "asymmetry": 0.88}}}, "ground_state": {"method": "r²SCAN+U", "program": "dft", "energy_above_hull_meV_per_atom": 16, "magnetic_order": "ferromagnetic", "kind_of_order_is_decided_in_this_method": false}, "notes_on_the_results": {"notes": ["By Löwdin's projections, Al's p orbital along the axis of Vzz holds 0.36 electrons, and the two across it 0.38 each on average. These counts move charge from anions to cations, so they compare only between sites with like neighbours, and to about 0.03 electron. In our tests an imbalance of under 0.2 electron followed the gradient poorly.", "Where the asymmetry is near 1, Vzz's sign and axis say little.", "The remaining notes are on the crystal's structure and ground state.", "The crystal's relaxation began in space group P-31c with 18 atoms in the primitive cell, and didn't keep that symmetry.", "The magnetic order is undecided, since the lowest states are too close to rank with confidence.", "The electrons with a U may settle in several states, and this is the lowest that a search found in this cell."]}, "run_times": {"this_property": ["r²SCAN+U single point with electric field gradients (18 atoms, 147 k-points, spin-polarised): 27 s on 16 vCPUs (Intel Xeon).", "r²SCAN+U single point (18 atoms, 147 k-points, spin-polarised): 27 s on 16 vCPUs (Intel Xeon).", "Together these used 14 vCPU-minutes."]}}